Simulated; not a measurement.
{"formula": "TlMgPO4·6H2O", "space_group": "Pmn2_1", "property": "infrared spectrum", "method": {"name": "r²SCAN+rVV10, from the harmonic vibrations at Γ and the Born charges, with the response to a field in r²SCAN", "program": "dft", "known_error": "In our tests of r²SCAN on 200 measured infrared and Raman lines of 41 crystals, half of the frequencies were within 1.6% and nine in ten within 7%, soft ones worst, but no intensity was compared with a measurement."}, "notes": ["By symmetry, the optical modes are 33A2, seen in Raman spectra alone; and 41A1 + 32B1 + 41B2, seen in both Raman and infrared spectra.", "Only a few kinds of bond are examined in naming a mode's motion, so it may also stretch others.", "The lines are at their harmonic, transverse frequencies, and a negative one is imaginary. Stability away from Γ wasn't calculated. Intensities are areas, averaged over directions and for a mole of the formula as it's written. A relative one has the largest as 100, and is null where symmetry forbids the line. Brackets give the direction of the field that is absorbed. Only the main shares of the kinetic energy are given.", "The values leave out spin–orbit coupling.", "The remaining notes are on the crystal's structure and ground state.", "The gap in r²SCAN+rVV10 is typically 20 to 30% too narrow, by our tests.", "With spin–orbit coupling a gap in r²SCAN+rVV10 is usually too narrow, so it needn't be nearer the real one than the gap without."], "caution": "Some of these results are doubtful; see the notes after them.", "structure": {"cell": {"a": 6.764, "b": 6.088, "c": 11.146}, "sites": [["Tl", "2a", 0, 0.1332, 0.0083], ["Mg", "2a", 0, 0.1143, 0.3539], ["H", "2a", 0, 0.6634, 0.3849], ["H", "2a", 0, 0.7681, 0.5161], ["H", "4b", 0.1184, 0.4936, 0.2344], ["H", "4b", 0.1748, 0.6834, 0.9226], ["H", "4b", 0.1758, 0.8903, 0.706], ["H", "4b", 0.2052, 0.2906, 0.5444], ["H", "4b", 0.2474, 0.1379, 0.7208], ["P", "2a", 0, 0.5111, 0.7211], ["O", "2a", 0, 0.4304, 0.2755], ["O", "2a", 0, 0.5401, 0.8579], ["O", "2a", 0, 0.7398, 0.6596], ["O", "2a", 0, 0.8026, 0.4286], ["O", "4b", 0.1872, 0.3868, 0.6805], ["O", "4b", 0.2103, 0.0168, 0.2322], ["O", "4b", 0.2279, 0.2202, 0.4649]], "relaxed_in": "r²SCAN+rVV10", "starting_structure": "a calculated one from the Materials Project"}, "values": {"infrared_active_lines": 114, "strongest_line_cm-1": 3126, "its_intensity_km_per_mol": 6364, "total_intensity_km_per_mol": 36289, "highest_polar_longitudinal_frequency_cm-1": 3522, "lines": [{"frequency_cm-1": -13, "symmetry": "A2", "relative_intensity": null, "raman_active": true, "kinetic_energy": "O 64%, Tl 20%"}, {"frequency_cm-1": 30, "symmetry": "A2", "relative_intensity": null, "raman_active": true, "kinetic_energy": "Tl 77%, O 17%"}, {"frequency_cm-1": 32, "symmetry": "B1 (∥ a)", "relative_intensity": 0, "raman_active": true, "kinetic_energy": "Tl 46%, O 44%"}, {"frequency_cm-1": 34, "symmetry": "A1 (∥ c)", "relative_intensity": 0, "raman_active": true, "kinetic_energy": "Tl 88%"}, {"frequency_cm-1": 37, "symmetry": "B2 (∥ b)", "relative_intensity": 0, "raman_active": true, "kinetic_energy": "Tl 85%"}, {"frequency_cm-1": 48, "symmetry": "A1 (∥ c)", "relative_intensity": 0, "raman_active": true, "kinetic_energy": "Tl 54%, O 34%"}, {"frequency_cm-1": 54, "symmetry": "B2 (∥ b)", "relative_intensity": 0, "raman_active": true, "kinetic_energy": "Tl 61%, O 27%"}, {"frequency_cm-1": 63, "symmetry": "A1 (∥ c)", "relative_intensity": 0, "raman_active": true, "kinetic_energy": "O 66%"}, {"frequency_cm-1": 77, "symmetry": "B1 (∥ a)", "relative_intensity": 0, "raman_active": true, "kinetic_energy": "O 91%", "motion": "shifts H₂O groups"}, {"frequency_cm-1": 77, "symmetry": "A2", "relative_intensity": null, "raman_active": true, "kinetic_energy": "O 91%", "motion": "shifts H₂O groups"}, {"frequency_cm-1": 97, "symmetry": "B2 (∥ b)", "relative_intensity": 0, "raman_active": true, "kinetic_energy": "O 72%, P 15%"}, {"frequency_cm-1": 102, "symmetry": "B1 (∥ a)", "relative_intensity": 0, "raman_active": true, "kinetic_energy": "O 87%"}, {"frequency_cm-1": 105, "symmetry": "A1 (∥ c)", "relative_intensity": 0, "raman_active": true, "kinetic_energy": "O 93%", "motion": "turns PO₄ groups"}, {"frequency_cm-1": 111, "symmetry": "A2", "relative_intensity": null, "raman_active": true, "kinetic_energy": "O 90%"}, {"frequency_cm-1": 117, "symmetry": "B2 (∥ b)", "relative_intensity": 0, "raman_active": true, "kinetic_energy": "O 92%"}, {"frequency_cm-1": 132, "symmetry": "B1 (∥ a)", "relative_intensity": 0, "raman_active": true, "kinetic_energy": "O 94%", "motion": "turns PO₄ groups"}, {"frequency_cm-1": 134, "symmetry": "A2", "relative_intensity": null, "raman_active": true, "kinetic_energy": "O 91%"}, {"frequency_cm-1": 137, "symmetry": "A1 (∥ c)", "relative_intensity": 0, "raman_active": true, "kinetic_energy": "O 84%", "motion": "shifts H₂O groups"}, {"frequency_cm-1": 149, "symmetry": "B2 (∥ b)", "relative_intensity": 0, "raman_active": true, "kinetic_energy": "O 90%", "motion": "shifts H₂O groups"}, {"frequency_cm-1": 156, "symmetry": "A1 (∥ c)", "relative_intensity": 0, "raman_active": true, "kinetic_energy": "O 79%", "motion": "shifts H₂O groups"}, {"frequency_cm-1": 158, "symmetry": "B1 (∥ a)", "relative_intensity": 0, "raman_active": true, "kinetic_energy": "O 90%", "motion": "shifts H₂O groups"}, {"frequency_cm-1": 166, "symmetry": "A2", "relative_intensity": null, "raman_active": true, "kinetic_energy": "O 86%", "motion": "shifts H₂O groups"}, {"frequency_cm-1": 170, "symmetry": "A1 (∥ c)", "relative_intensity": 0, "raman_active": true, "kinetic_energy": "O 62%, Mg 26%", "motion": "shifts H₂O groups"}, {"frequency_cm-1": 176, "symmetry": "B2 (∥ b)", "relative_intensity": 0, "raman_active": true, "kinetic_energy": "O 68%, Mg 22%"}, {"frequency_cm-1": 182, "symmetry": "B1 (∥ a)", "relative_intensity": 0, "raman_active": true, "kinetic_energy": "O 93%", "motion": "shifts H₂O groups"}, {"frequency_cm-1": 183, "symmetry": "A2", "relative_intensity": null, "raman_active": true, "kinetic_energy": "O 91%", "motion": "shifts H₂O groups"}, {"frequency_cm-1": 207, "symmetry": "B2 (∥ b)", "relative_intensity": 2, "raman_active": true, "kinetic_energy": "O 57%, Mg 26%"}, {"frequency_cm-1": 222, "symmetry": "B1 (∥ a)", "relative_intensity": 3, "raman_active": true, "kinetic_energy": "O 66%, Mg 26%", "motion": "shifts H₂O groups"}, {"frequency_cm-1": 224, "symmetry": "A2", "relative_intensity": null, "raman_active": true, "kinetic_energy": "O 91%", "motion": "shifts H₂O groups"}, {"frequency_cm-1": 233, "symmetry": "A1 (∥ c)", "relative_intensity": 3, "raman_active": true, "kinetic_energy": "O 59%, Mg 34%", "motion": "shifts H₂O groups"}, {"frequency_cm-1": 235, "symmetry": "B2 (∥ b)", "relative_intensity": 0, "raman_active": true, "kinetic_energy": "O 90%", "motion": "shifts H₂O groups"}, {"frequency_cm-1": 239, "symmetry": "A1 (∥ c)", "relative_intensity": 0, "raman_active": true, "kinetic_energy": "O 88%", "motion": "shifts H₂O groups"}, {"frequency_cm-1": 240, "symmetry": "B2 (∥ b)", "relative_intensity": 1, "raman_active": true, "kinetic_energy": "O 78%", "motion": "shifts H₂O groups"}, {"frequency_cm-1": 242, "symmetry": "B1 (∥ a)", "relative_intensity": 0, "raman_active": true, "kinetic_energy": "O 84%", "motion": "shifts H₂O groups"}, {"frequency_cm-1": 251, "symmetry": "A2", "relative_intensity": null, "raman_active": true, "kinetic_energy": "O 60%, Mg 33%"}, {"frequency_cm-1": 258, "symmetry": "B2 (∥ b)", "relative_intensity": 0, "raman_active": true, "kinetic_energy": "O 75%, Mg 19%", "motion": "shifts H₂O groups"}, {"frequency_cm-1": 259, "symmetry": "A1 (∥ c)", "relative_intensity": 0, "raman_active": true, "kinetic_energy": "O 86%", "motion": "shifts H₂O groups"}, {"frequency_cm-1": 267, "symmetry": "A2", "relative_intensity": null, "raman_active": true, "kinetic_energy": "O 89%", "motion": "shifts H₂O groups"}, {"frequency_cm-1": 279, "symmetry": "B1 (∥ a)", "relative_intensity": 0, "raman_active": true, "kinetic_energy": "O 87%", "motion": "shifts H₂O groups"}, {"frequency_cm-1": 287, "symmetry": "B2 (∥ b)", "relative_intensity": 0, "raman_active": true, "kinetic_energy": "O 87%", "motion": "shifts H₂O groups"}, {"frequency_cm-1": 291, "symmetry": "A1 (∥ c)", "relative_intensity": 3, "raman_active": true, "kinetic_energy": "O 88%", "motion": "shifts H₂O groups"}, {"frequency_cm-1": 313, "symmetry": "A1 (∥ c)", "relative_intensity": 0, "raman_active": true, "kinetic_energy": "O 89%", "motion": "shifts H₂O groups"}, {"frequency_cm-1": 319, "symmetry": "A2", "relative_intensity": null, "raman_active": true, "kinetic_energy": "O 84%", "motion": "shifts H₂O groups"}, {"frequency_cm-1": 320, "symmetry": "B1 (∥ a)", "relative_intensity": 4, "raman_active": true, "kinetic_energy": "O 88%", "motion": "shifts H₂O groups"}, {"frequency_cm-1": 327, "symmetry": "B2 (∥ b)", "relative_intensity": 2, "raman_active": true, "kinetic_energy": "O 91%", "motion": "shifts H₂O groups"}, {"frequency_cm-1": 338, "symmetry": "A1 (∥ c)", "relative_intensity": 0, "raman_active": true, "kinetic_energy": "O 88%", "motion": "shifts H₂O groups"}, {"frequency_cm-1": 339, "symmetry": "B2 (∥ b)", "relative_intensity": 0, "raman_active": true, "kinetic_energy": "O 86%", "motion": "shifts H₂O groups"}, {"frequency_cm-1": 347, "symmetry": "B1 (∥ a)", "relative_intensity": 0, "raman_active": true, "kinetic_energy": "O 84%", "motion": "shifts H₂O groups"}, {"frequency_cm-1": 372, "symmetry": "A2", "relative_intensity": null, "raman_active": true, "kinetic_energy": "O 91%", "motion": "shifts H₂O groups"}, {"frequency_cm-1": 392, "symmetry": "A1 (∥ c)", "relative_intensity": 0, "raman_active": true, "kinetic_energy": "O 86%", "motion": "shifts H₂O groups"}, {"frequency_cm-1": 394, "symmetry": "B2 (∥ b)", "relative_intensity": 0, "raman_active": true, "kinetic_energy": "O 85%", "motion": "shifts H₂O groups"}, {"frequency_cm-1": 399, "symmetry": "B2 (∥ b)", "relative_intensity": 0, "raman_active": true, "kinetic_energy": "O 60%, Mg 35%", "motion": "stretches Mg–O"}, {"frequency_cm-1": 414, "symmetry": "A1 (∥ c)", "relative_intensity": 0, "raman_active": true, "kinetic_energy": "O 48%, Mg 43%", "motion": "stretches Mg–O"}, {"frequency_cm-1": 431, "symmetry": "A2", "relative_intensity": null, "raman_active": true, "kinetic_energy": "O 94%", "motion": "bends PO₄ groups"}, {"frequency_cm-1": 444, "symmetry": "B2 (∥ b)", "relative_intensity": 0, "raman_active": true, "kinetic_energy": "O 61%, Mg 34%", "motion": "stretches Mg–O"}, {"frequency_cm-1": 445, "symmetry": "B1 (∥ a)", "relative_intensity": 0, "raman_active": true, "kinetic_energy": "O 94%", "motion": "bends PO₄ groups"}, {"frequency_cm-1": 449, "symmetry": "A1 (∥ c)", "relative_intensity": 0, "raman_active": true, "kinetic_energy": "O 55%, Mg 38%", "motion": "stretches Mg–O"}, {"frequency_cm-1": 470, "symmetry": "B1 (∥ a)", "relative_intensity": 1, "raman_active": true, "kinetic_energy": "O 53%, Mg 39%", "motion": "stretches Mg–O"}, {"frequency_cm-1": 480, "symmetry": "A1 (∥ c)", "relative_intensity": 0, "raman_active": true, "kinetic_energy": "O 91%", "motion": "bends PO₄ groups"}, {"frequency_cm-1": 480, "symmetry": "A2", "relative_intensity": null, "raman_active": true, "kinetic_energy": "O 54%, Mg 38%", "motion": "stretches Mg–O"}, {"frequency_cm-1": 490, "symmetry": "B2 (∥ b)", "relative_intensity": 0, "raman_active": true, "kinetic_energy": "O 71%, Mg 21%", "motion": "stretches Mg–O"}, {"frequency_cm-1": 552, "symmetry": "A1 (∥ c)", "relative_intensity": 0, "raman_active": true, "kinetic_energy": "O 72%, P 23%", "motion": "bends PO₄ groups"}, {"frequency_cm-1": 556, "symmetry": "B2 (∥ b)", "relative_intensity": 1, "raman_active": true, "kinetic_energy": "O 74%, P 23%", "motion": "bends PO₄ groups"}, {"frequency_cm-1": 564, "symmetry": "A2", "relative_intensity": null, "raman_active": true, "kinetic_energy": "O 73%, P 21%", "motion": "bends PO₄ groups"}, {"frequency_cm-1": 569, "symmetry": "B1 (∥ a)", "relative_intensity": 2, "raman_active": true, "kinetic_energy": "O 72%, P 19%", "motion": "bends PO₄ groups"}, {"frequency_cm-1": 573, "symmetry": "A1 (∥ c)", "relative_intensity": 0, "raman_active": true, "kinetic_energy": "O 76%, P 19%", "motion": "bends PO₄ groups"}, {"frequency_cm-1": 576, "symmetry": "B2 (∥ b)", "relative_intensity": 0, "raman_active": true, "kinetic_energy": "O 79%, P 16%", "motion": "bends PO₄ groups"}, {"frequency_cm-1": 584, "symmetry": "B1 (∥ a)", "relative_intensity": 2, "raman_active": true, "kinetic_energy": "H 93%", "motion": "turns H₂O groups"}, {"frequency_cm-1": 586, "symmetry": "A2", "relative_intensity": null, "raman_active": true, "kinetic_energy": "H 96%", "motion": "turns H₂O groups"}, {"frequency_cm-1": 748, "symmetry": "A2", "relative_intensity": null, "raman_active": true, "kinetic_energy": "H 96%", "motion": "turns H₂O groups"}, {"frequency_cm-1": 756, "symmetry": "B1 (∥ a)", "relative_intensity": 1, "raman_active": true, "kinetic_energy": "H 96%", "motion": "turns H₂O groups"}, {"frequency_cm-1": 762, "symmetry": "B2 (∥ b)", "relative_intensity": 0, "raman_active": true, "kinetic_energy": "H 95%", "motion": "turns H₂O groups"}, {"frequency_cm-1": 770, "symmetry": "A1 (∥ c)", "relative_intensity": 0, "raman_active": true, "kinetic_energy": "H 95%", "motion": "turns H₂O groups"}, {"frequency_cm-1": 781, "symmetry": "B1 (∥ a)", "relative_intensity": 0, "raman_active": true, "kinetic_energy": "H 97%", "motion": "turns H₂O groups"}, {"frequency_cm-1": 781, "symmetry": "A2", "relative_intensity": null, "raman_active": true, "kinetic_energy": "H 98%", "motion": "turns H₂O groups"}, {"frequency_cm-1": 783, "symmetry": "A1 (∥ c)", "relative_intensity": 11, "raman_active": true, "kinetic_energy": "H 92%", "motion": "turns H₂O groups"}, {"frequency_cm-1": 803, "symmetry": "B2 (∥ b)", "relative_intensity": 0, "raman_active": true, "kinetic_energy": "H 92%", "motion": "turns H₂O groups"}, {"frequency_cm-1": 819, "symmetry": "B1 (∥ a)", "relative_intensity": 2, "raman_active": true, "kinetic_energy": "H 97%", "motion": "turns H₂O groups"}, {"frequency_cm-1": 824, "symmetry": "A2", "relative_intensity": null, "raman_active": true, "kinetic_energy": "H 95%", "motion": "turns H₂O groups"}, {"frequency_cm-1": 833, "symmetry": "B2 (∥ b)", "relative_intensity": 3, "raman_active": true, "kinetic_energy": "H 93%", "motion": "turns H₂O groups"}, {"frequency_cm-1": 834, "symmetry": "A1 (∥ c)", "relative_intensity": 0, "raman_active": true, "kinetic_energy": "H 93%", "motion": "turns H₂O groups"}, {"frequency_cm-1": 838, "symmetry": "B1 (∥ a)", "relative_intensity": 3, "raman_active": true, "kinetic_energy": "H 95%", "motion": "turns H₂O groups"}, {"frequency_cm-1": 847, "symmetry": "A2", "relative_intensity": null, "raman_active": true, "kinetic_energy": "H 97%", "motion": "turns H₂O groups"}, {"frequency_cm-1": 849, "symmetry": "A2", "relative_intensity": null, "raman_active": true, "kinetic_energy": "H 96%", "motion": "turns H₂O groups"}, {"frequency_cm-1": 854, "symmetry": "B1 (∥ a)", "relative_intensity": 0, "raman_active": true, "kinetic_energy": "H 96%", "motion": "turns H₂O groups"}, {"frequency_cm-1": 874, "symmetry": "A1 (∥ c)", "relative_intensity": 0, "raman_active": true, "kinetic_energy": "H 93%", "motion": "turns H₂O groups"}, {"frequency_cm-1": 889, "symmetry": "B2 (∥ b)", "relative_intensity": 0, "raman_active": true, "kinetic_energy": "H 92%", "motion": "turns H₂O groups"}, {"frequency_cm-1": 909, "symmetry": "A2", "relative_intensity": null, "raman_active": true, "kinetic_energy": "H 97%", "motion": "turns H₂O groups"}, {"frequency_cm-1": 913, "symmetry": "B1 (∥ a)", "relative_intensity": 4, "raman_active": true, "kinetic_energy": "H 98%", "motion": "turns H₂O groups"}, {"frequency_cm-1": 922, "symmetry": "A1 (∥ c)", "relative_intensity": 0, "raman_active": true, "kinetic_energy": "O 53%, H 45%"}, {"frequency_cm-1": 922, "symmetry": "B2 (∥ b)", "relative_intensity": 0, "raman_active": true, "kinetic_energy": "O 56%, H 40%", "motion": "stretches P–O"}, {"frequency_cm-1": 927, "symmetry": "A2", "relative_intensity": null, "raman_active": true, "kinetic_energy": "H 80%", "motion": "turns H₂O groups"}, {"frequency_cm-1": 939, "symmetry": "B1 (∥ a)", "relative_intensity": 0, "raman_active": true, "kinetic_energy": "H 79%", "motion": "turns H₂O groups"}, {"frequency_cm-1": 941, "symmetry": "B2 (∥ b)", "relative_intensity": 1, "raman_active": true, "kinetic_energy": "H 50%, O 40%"}, {"frequency_cm-1": 949, "symmetry": "A1 (∥ c)", "relative_intensity": 1, "raman_active": true, "kinetic_energy": "H 49%, O 41%"}, {"frequency_cm-1": 954, "symmetry": "B1 (∥ a)", "relative_intensity": 0, "raman_active": true, "kinetic_energy": "H 95%", "motion": "turns H₂O groups"}, {"frequency_cm-1": 957, "symmetry": "A2", "relative_intensity": null, "raman_active": true, "kinetic_energy": "H 92%", "motion": "turns H₂O groups"}, {"frequency_cm-1": 968, "symmetry": "A1 (∥ c)", "relative_intensity": 3, "raman_active": true, "kinetic_energy": "H 78%, O 19%", "motion": "turns H₂O groups"}, {"frequency_cm-1": 977, "symmetry": "B2 (∥ b)", "relative_intensity": 1, "raman_active": true, "kinetic_energy": "H 68%, O 24%", "motion": "turns H₂O groups"}, {"frequency_cm-1": 985, "symmetry": "A1 (∥ c)", "relative_intensity": 1, "raman_active": true, "kinetic_energy": "H 39%, O 36%, P 25%", "motion": "stretches P–O antisymmetrically"}, {"frequency_cm-1": 987, "symmetry": "B2 (∥ b)", "relative_intensity": 12, "raman_active": true, "kinetic_energy": "H 48%, O 29%, P 23%"}, {"frequency_cm-1": 993, "symmetry": "B1 (∥ a)", "relative_intensity": 1, "raman_active": true, "kinetic_energy": "H 92%", "motion": "turns H₂O groups"}, {"frequency_cm-1": 997, "symmetry": "A2", "relative_intensity": null, "raman_active": true, "kinetic_energy": "H 98%", "motion": "turns H₂O groups"}, {"frequency_cm-1": 1000, "symmetry": "A1 (∥ c)", "relative_intensity": 4, "raman_active": true, "kinetic_energy": "H 62%, O 19%, P 18%", "motion": "turns H₂O groups"}, {"frequency_cm-1": 1009, "symmetry": "B2 (∥ b)", "relative_intensity": 0, "raman_active": true, "kinetic_energy": "H 82%, O 16%", "motion": "turns H₂O groups"}, {"frequency_cm-1": 1014, "symmetry": "B2 (∥ b)", "relative_intensity": 8, "raman_active": true, "kinetic_energy": "H 77%", "motion": "turns H₂O groups"}, {"frequency_cm-1": 1016, "symmetry": "A1 (∥ c)", "relative_intensity": 0, "raman_active": true, "kinetic_energy": "H 78%, O 17%", "motion": "turns H₂O groups"}, {"frequency_cm-1": 1025, "symmetry": "B1 (∥ a)", "relative_intensity": 19, "raman_active": true, "kinetic_energy": "O 45%, P 29%, H 26%", "motion": "stretches P–O antisymmetrically"}, {"frequency_cm-1": 1030, "symmetry": "A2", "relative_intensity": null, "raman_active": true, "kinetic_energy": "O 45%, P 33%, H 21%", "motion": "stretches P–O antisymmetrically"}, {"frequency_cm-1": 1046, "symmetry": "A1 (∥ c)", "relative_intensity": 15, "raman_active": true, "kinetic_energy": "H 42%, O 35%, P 23%", "motion": "stretches P–O antisymmetrically"}, {"frequency_cm-1": 1098, "symmetry": "B2 (∥ b)", "relative_intensity": 1, "raman_active": true, "kinetic_energy": "O 43%, P 31%, H 25%", "motion": "stretches P–O antisymmetrically"}, {"frequency_cm-1": 1662, "symmetry": "B1 (∥ a)", "relative_intensity": 0, "raman_active": true, "kinetic_energy": "H 94%", "motion": "bends H₂O groups"}, {"frequency_cm-1": 1672, "symmetry": "A1 (∥ c)", "relative_intensity": 0, "raman_active": true, "kinetic_energy": "H 94%", "motion": "bends H₂O groups"}, {"frequency_cm-1": 1672, "symmetry": "A2", "relative_intensity": null, "raman_active": true, "kinetic_energy": "H 94%", "motion": "bends H₂O groups"}, {"frequency_cm-1": 1679, "symmetry": "B2 (∥ b)", "relative_intensity": 0, "raman_active": true, "kinetic_energy": "H 94%", "motion": "bends H₂O groups"}, {"frequency_cm-1": 1681, "symmetry": "A2", "relative_intensity": null, "raman_active": true, "kinetic_energy": "H 94%", "motion": "bends H₂O groups"}, {"frequency_cm-1": 1687, "symmetry": "B2 (∥ b)", "relative_intensity": 3, "raman_active": true, "kinetic_energy": "H 94%", "motion": "bends H₂O groups"}, {"frequency_cm-1": 1689, "symmetry": "B1 (∥ a)", "relative_intensity": 2, "raman_active": true, "kinetic_energy": "H 94%", "motion": "bends H₂O groups"}, {"frequency_cm-1": 1696, "symmetry": "A1 (∥ c)", "relative_intensity": 0, "raman_active": true, "kinetic_energy": "H 94%", "motion": "bends H₂O groups"}, {"frequency_cm-1": 1705, "symmetry": "B2 (∥ b)", "relative_intensity": 0, "raman_active": true, "kinetic_energy": "H 94%", "motion": "bends H₂O groups"}, {"frequency_cm-1": 1709, "symmetry": "A1 (∥ c)", "relative_intensity": 0, "raman_active": true, "kinetic_energy": "H 94%", "motion": "bends H₂O groups"}, {"frequency_cm-1": 1726, "symmetry": "A1 (∥ c)", "relative_intensity": 0, "raman_active": true, "kinetic_energy": "H 94%", "motion": "bends H₂O groups"}, {"frequency_cm-1": 1737, "symmetry": "B2 (∥ b)", "relative_intensity": 0, "raman_active": true, "kinetic_energy": "H 94%", "motion": "bends H₂O groups"}, {"frequency_cm-1": 2957, "symmetry": "A2", "relative_intensity": null, "raman_active": true, "kinetic_energy": "H 92%", "motion": "stretches O–H"}, {"frequency_cm-1": 2957, "symmetry": "B1 (∥ a)", "relative_intensity": 56, "raman_active": true, "kinetic_energy": "H 92%", "motion": "stretches O–H antisymmetrically"}, {"frequency_cm-1": 2968, "symmetry": "A2", "relative_intensity": null, "raman_active": true, "kinetic_energy": "H 91%", "motion": "stretches O–H antisymmetrically"}, {"frequency_cm-1": 2969, "symmetry": "B1 (∥ a)", "relative_intensity": 15, "raman_active": true, "kinetic_energy": "H 92%", "motion": "stretches O–H antisymmetrically"}, {"frequency_cm-1": 2990, "symmetry": "A1 (∥ c)", "relative_intensity": 31, "raman_active": true, "kinetic_energy": "H 93%", "motion": "stretches O–H"}, {"frequency_cm-1": 2993, "symmetry": "B1 (∥ a)", "relative_intensity": 34, "raman_active": true, "kinetic_energy": "H 93%", "motion": "stretches O–H"}, {"frequency_cm-1": 3007, "symmetry": "B2 (∥ b)", "relative_intensity": 6, "raman_active": true, "kinetic_energy": "H 93%", "motion": "stretches O–H"}, {"frequency_cm-1": 3008, "symmetry": "A2", "relative_intensity": null, "raman_active": true, "kinetic_energy": "H 93%", "motion": "stretches O–H"}, {"frequency_cm-1": 3030, "symmetry": "A1 (∥ c)", "relative_intensity": 53, "raman_active": true, "kinetic_energy": "H 94%", "motion": "stretches O–H"}, {"frequency_cm-1": 3045, "symmetry": "B2 (∥ b)", "relative_intensity": 19, "raman_active": true, "kinetic_energy": "H 94%", "motion": "stretches O–H"}, {"frequency_cm-1": 3057, "symmetry": "A1 (∥ c)", "relative_intensity": 36, "raman_active": true, "kinetic_energy": "H 93%", "motion": "stretches O–H"}, {"frequency_cm-1": 3081, "symmetry": "A2", "relative_intensity": null, "raman_active": true, "kinetic_energy": "H 95%", "motion": "stretches O–H"}, {"frequency_cm-1": 3092, "symmetry": "B2 (∥ b)", "relative_intensity": 16, "raman_active": true, "kinetic_energy": "H 94%", "motion": "stretches O–H"}, {"frequency_cm-1": 3097, "symmetry": "B1 (∥ a)", "relative_intensity": 0, "raman_active": true, "kinetic_energy": "H 95%", "motion": "stretches O–H"}, {"frequency_cm-1": 3108, "symmetry": "A1 (∥ c)", "relative_intensity": 5, "raman_active": true, "kinetic_energy": "H 96%", "motion": "stretches O–H symmetrically"}, {"frequency_cm-1": 3126, "symmetry": "B2 (∥ b)", "relative_intensity": 100, "raman_active": true, "kinetic_energy": "H 94%", "motion": "stretches O–H"}, {"frequency_cm-1": 3127, "symmetry": "A1 (∥ c)", "relative_intensity": 0, "raman_active": true, "kinetic_energy": "H 92%", "motion": "stretches O–H"}, {"frequency_cm-1": 3152, "symmetry": "B2 (∥ b)", "relative_intensity": 0, "raman_active": true, "kinetic_energy": "H 95%", "motion": "stretches O–H"}, {"frequency_cm-1": 3184, "symmetry": "B1 (∥ a)", "relative_intensity": 32, "raman_active": true, "kinetic_energy": "H 94%", "motion": "stretches O–H"}, {"frequency_cm-1": 3189, "symmetry": "A2", "relative_intensity": null, "raman_active": true, "kinetic_energy": "H 94%", "motion": "stretches O–H"}, {"frequency_cm-1": 3270, "symmetry": "A1 (∥ c)", "relative_intensity": 3, "raman_active": true, "kinetic_energy": "H 96%", "motion": "stretches O–H symmetrically"}, {"frequency_cm-1": 3282, "symmetry": "B2 (∥ b)", "relative_intensity": 4, "raman_active": true, "kinetic_energy": "H 95%", "motion": "stretches O–H"}, {"frequency_cm-1": 3504, "symmetry": "A1 (∥ c)", "relative_intensity": 6, "raman_active": true, "kinetic_energy": "H 94%", "motion": "stretches O–H"}, {"frequency_cm-1": 3508, "symmetry": "B2 (∥ b)", "relative_intensity": 12, "raman_active": true, "kinetic_energy": "H 94%", "motion": "stretches O–H"}]}, "ground_state": {"method": "r²SCAN+rVV10", "program": "dft", "energy_above_hull_meV_per_atom": 0, "magnetic_order": "none"}, "notes_on_the_results": {"notes": ["The Born charges, as means over directions and each element's atoms, are 1.63 for Tl, 2.06 for Mg, 0.71 for H, 3.41 for P and −1.56 for O. A line's dipole needn't follow from the mean Born charges, since their principal values run from 0.23 to 1.59 for H and from −2.64 to −1.07 for O.", "The polar mode at 32 cm⁻¹ is so soft that a small error in the forces would move it far.", "The lowest vibration at Γ, at 13i cm⁻¹, is too near zero to tell whether the crystal would distort.", "A proton lies in a short hydrogen bond, which harmonic vibrations describe poorly."]}, "run_times": {"this_property": ["r²SCAN+rVV10 finite-difference Γ-point phonons with their ground state (50 atoms, 24 k-points): 5.5 min on 16 vCPUs (AMD EPYC).", "r²SCAN DFPT permittivity and Born charges with their ground state (50 atoms, 24 k-points, further k-points of its own for the field's response): 60 s on 4 vCPUs (Intel Xeon Platinum 8488C).", "Together these used 93 vCPU-minutes."]}}